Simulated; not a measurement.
{"formula": "Cs2UBr2Cl4", "space_group": "I4/mmm", "property": "refractive index and optical absorption", "method": {"name": "r²SCAN+U by independent particles, moved to HSE06's gap, without excitons, local fields, phonons or spin–orbit coupling", "program": "dft", "known_error": "We have no test on magnets, and in our tests on 54 other crystals with direct gaps over 1.2 eV, it missed the refractive index measured below the gap by 3% on average."}, "notes": ["In a magnet one shift for all transitions is crude, and those within an ion's own shell, which colour many such crystals, are missing. With uranium, spin–orbit coupling could lower the edge by anything from almost nothing to about 1.2 eV, and no value from this spectrum is corrected for that. If p, d or f levels of uranium form a band edge, spin–orbit coupling mixes them, which can brighten a weak or forbidden transition, though not one that parity forbids, and can shrink the spread between polarisations. r²SCAN+U misplaces the f levels of uranium, so the transitions from or to them are unreliable.", "Spin–orbit coupling, which is left out, splits a partly filled f shell, and may change the gap and this spectrum markedly.", "The onsets share the error of HSE06's gap. We have no test on such magnets, and in our tests on four magnetic dioxides of actinides HSE06 missed the measured gap by 0.3 eV on average.", "Coordinates of k are in the reciprocal axes of the conventional cell.", "The remaining notes are on the crystal's structure and ground state.", "The ground state's moments on uranium are the spins alone, without the orbital moments that spin–orbit coupling brings. The real moments on uranium, and their order, may be quite different, or they may vanish.", "In our tests on UO₂, CeO₂ and CeF₃, the gap in r²SCAN+U was about 1 to 3 eV too narrow (against the measured gaps in Chen and Kaltsoyannis, J. Phys. Chem. C 126, 11426, 2022; Lukens et al., Chemical Science, 2023; and Itoh et al., Journal of Luminescence, 2009).", "With spin–orbit coupling a gap in r²SCAN+U is usually too narrow, so it needn't be nearer the real one than the gap without.", "r²SCAN+U can choose the wrong magnetic order, or give one to a crystal that really has none."], "caution": "The crystal's structure or ground state is in some doubt; see the notes after the results.", "values": {"refractive_index_at_long_wavelengths": 1.71, "electronic_permittivity": 2.92, "refractive_index_at_589_nm": 1.74, "refractive_index_at_589_nm_by_polarisation": {"across c": 1.73, "along c": 1.75}, "birefringence_at_long_wavelengths": 0.015, "birefringence_at_589_nm": 0.018, "abbe_number": 35, "onset_of_direct_absorption_at_1_per_μm_eV": 4.25, "onset_above_band_gap_eV": 1.06, "onset_of_direct_absorption_at_10_per_μm_eV": 5.56, "direct_absorption_at_589_nm_per_μm": 0, "efficiency_of_an_ideal_solar_cell_0.5_μm_thick_by_direct_absorption_percent": 0.4}, "structure": {"cell": {"a": 7.679, "c": 11.059}, "sites": [["Cs", "4d", 0, 0.5, 0.25], ["U", "2a", 0, 0, 0], ["Br", "4e", 0, 0, 0.2548], ["Cl", "8h", 0.2408, 0.2408, 0]], "relaxed_in": "r²SCAN+U (U = 1 eV on uranium)", "starting_structure": "a calculated one, made by putting other elements into a structure from the Materials Project or the Crystallography Open Database and relaxing it with the learned potential PET-OMat"}, "ground_state": {"method": "r²SCAN+U", "program": "dft", "energy_above_hull_meV_per_atom": 3, "magnetic_order": "ferromagnetic", "kind_of_order_is_decided_in_this_method": false}, "notes_on_the_results": {"notes": ["Every transition is moved up by 1.40 eV, which makes the least direct gap 3.21 eV, as in HSE06. That is also its band gap, to within 0.02 eV.", "The transition across r²SCAN+U's least direct gap, at a point near k = (0.32, 0, 0), is forbidden or nearly so: its Kane energy 2|p|²/m is under 0.01 eV. The first transition at that point whose mean Kane energy is 1 eV or more lies 2.46 eV higher.", "Direct absorption that is under 1 per μm, but can still matter in a thick piece, begins at the least direct gap of 3.21 eV.", "Some polarisation reaches 1 per μm at 3.21 eV, and each has done so by 4.25 eV. But they don't all reach it at once until 4.55 eV. By axis, it is first reached at 4.24 eV across c and 3.21 eV along c.", "Up to 10 eV, the mean ε₂, smoothed by 0.1 eV, has 5 peaks, of which the lowest in energy and the most prominent are 0.20 at 4.4 eV, 1.9 at 5.8 eV, 2.6 at 7.3 eV and 3.5 at 9.5 eV.", "Sunlight (AM1.5G) offers 1.1 mA/cm² above the band gap of 3.20 eV, of which a film 500 nm thick on a mirror, with no reflection at its front, absorbs 0.1. With only the radiative loss of a perfect absorber with that gap, a film's efficiency would be 0.4%.", "The remaining notes are on the crystal's structure and ground state.", "The crystal's relaxation began in space group Fmmm with 9 atoms in the primitive cell, and ended within 0.03 Å of the higher symmetry of space group I4/mmm.", "The magnetic order is undecided, since the lowest states are too close to rank with confidence. The spins lie 7.7 Å or more apart and hardly couple, so they would be paramagnetic at all but the lowest temperatures."]}, "run_times": {"this_property": ["HSE06 single point with band energies, 2 runs (9 atoms, 3×3×3 k-mesh, bands at 7 k-points, spin-polarised): 4.0 to 5.5 min each on 16 vCPUs (Intel Xeon).", "PBEsol+U single point, 2 runs (9 atoms, 2×2×2 k-mesh, spin-polarised): 11 to 13 s each on 4 vCPUs (Intel Xeon).", "PBEsol+U search for the lowest filling of the orbitals (9 atoms, 2×2×2 k-mesh, spin-polarised, light settings): 3.1 min on 4 vCPUs (Intel Xeon).", "r²SCAN+U single point with independent-particle optics, 2 runs (9 atoms, 128 k-points, spin-polarised): 93 s (1 k-point for the optics, 31 empty bands) and 41 min (68 empty bands, k·p interpolation between the k-points) on 4 vCPUs (Intel Xeon).", "Together these used 5.6 vCPU-hours."]}}